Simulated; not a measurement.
{"formula": "Ni2Ga", "space_group": "P-3m1", "property": "optical response and colour of a metal", "method": {"name": "r²SCAN", "program": "dft", "known_error": "In our tests on 21 metals, its reflectance near 633 nm missed the measured one by 4 percentage points in the median, but by 19 to 28 in copper, TiN and AuAl₂, and in an earlier test by 38 in VN."}, "notes": ["The spectrum is that of independent particles, without local fields or spin–orbit coupling. The free electrons' damping isn't calculated, but taken as 0.1 eV. The transitions between bands are smeared by 0.1 eV, and their lifetimes, which would smooth peaks and dips, are left out.", "A reflectance is a flat surface's at normal incidence, and the colour is that of its mirror reflection in daylight. They and ε are means over polarisations. The film is free-standing and has that mean ε, and the sunlight is AM1.5G. The sphere is far smaller than the wavelength, and a value for a range is a mean over photon energy.", "The lowest plasmon is taken as the first energy at which ε₁ rises through zero with an ε₂ under 2, or under 5 if that zero is sharp. The strongest peak of energy loss can lie far higher. Over 8 eV ε₁ often grazes zero, so the plasmon can be many eV wide, and another zero could have counted. Its energy hasn't been tested against measurement."], "values": {"unscreened_plasma_energy_of_free_electrons_eV": 4.7, "least_unscreened_plasma_energy_over_polarisations_eV": 3.62, "polarisation_of_plasmon_and_onset": "across c", "lowest_plasmon_eV": 14.93, "interband_onset_eV": null, "reflectance_percent": {"450 nm": 46, "550 nm": 55, "633 nm": 60, "650 nm": 61}, "permittivity_at_633_nm": {"ε1": -6.8, "ε2": 14}, "interband_ε2": {"0.5 eV": 90, "0.75 eV": 47, "1 eV": 32, "1.25 eV": 23, "1.5 eV": 21, "2 eV": 14, "3 eV": 6.5, "5 eV": 9.4}, "plasmonic_quality_−ε1/ε2_at_633_nm": 0.48, "colour_CIELAB": {"L*": 79, "a*": 1, "b*": 10, "C*": 10}, "sunlight_absorbed_by_an_opaque_piece_percent": 38, "daylight_through_a_10_nm_film_percent": 34, "width_of_hyperbolic_range_eV": 0.0, "absorption_of_a_small_sphere_in_water_um2_per_um3": {"400 to 700 nm": 26, "700 to 1350 nm": 5.4}, "mean_interband_ε2_from_800_to_2500_nm": 38}, "structure": {"cell": {"a": 3.989, "c": 4.953}, "sites": [["Ni", "1a", 0, 0, 0], ["Ni", "1b", 0, 0, 0.5], ["Ni", "2d", "1/3", "2/3", 0.1992], ["Ga", "2d", "1/3", "2/3", 0.7048]], "relaxed_in": "r²SCAN", "starting_structure": "a calculated one from the Alexandria database"}, "ground_state": {"method": "r²SCAN", "program": "dft", "energy_above_hull_meV_per_atom": 26, "magnetic_order": "none"}, "notes_on_the_results": {"notes": ["The free electrons' plasma energy is 4.70 eV (5.2 across c and 3.6 along c). The plasmon is given for light polarised across c, where the crystal conducts best. That polarisation's ε₁ first rises through zero at 3.05 eV, but with an ε₂ of 6.6 that is too damped to count as a plasmon. The lowest zero that is sharp, or has little loss, is the plasmon at 14.93 eV.", "Up to 8 eV, the mean ε₂ of the transitions between bands has a local peak of 11 at 4.6 eV. For light polarised across c, the ε₂ of the transitions between bands is already over 1 at 0.3 eV, the lowest energy that is looked at, so no onset is given. A clear window, in which it stays under 1 just above the plasmon, is looked for only where the plasmon lies under 5 eV.", "At 633 nm, depending on the polarisation, it reflects 59% across c and 61% along c, a contrast of 2 points.", "Between 0.5 and 5 eV, a small sphere of it in water absorbs with its most prominent peak at 2.96 eV, where its cross-section for each volume is 41 μm² per μm³ and ε is −1.4 + 6.5i for the polarisation that absorbs most. The sphere's plasmon needs ε₁ near −3.5 and a small ε₂.", "From 6.24 eV to 6.29 eV, ε₁ is negative for one polarisation and positive for another. But to count as hyperbolic it has to be larger in size than ε₂ in both, and no such range is 0.05 eV wide. Within that stretch it comes nearest at 6.28 eV, where ε is −0.09 + 8.4i across c and 0.17 + 9.2i along c.", "The remaining notes are on the crystal's structure and ground state.", "The crystal lies 26 meV per atom above another structure of this formula, one built by analogy with a form of Pt₂Ga, in space group Pmma."]}, "run_times": {"this_property": ["r²SCAN single point with independent-particle optics (6 atoms, 972 k-points, 93 bands, k·p interpolation between the k-points): 98 s on 4 vCPUs (Intel Xeon)."]}}